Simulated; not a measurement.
{"material": "amorphous SiO₂/largely crystalline HfO₂ with an oxide layer of Nb, at 3.6×10¹⁴ cations/cm²", "family": "thinner and thicker dipole layers between amorphous silica and largely crystalline hafnia", "design": {"dopant": "Nb", "codopant": null, "share": 50, "cations": 4}, "added_cations_1e14_per_cm2": {"Nb": 3.63}, "method": "Learned potentials made this structure. NEP89 quenched the two films, and PET-MAD relaxed them, and then, with every mass set to 25 u, melted the middle of the stack at 5000 K, held it at 3200 K for 4.5 ps, cooled it to 1400 K in 9 ps and then to 100 K, and relaxed it. r²SCAN at 500 eV (PAW, Γ point, dipole correction) then relaxed it for up to 12 steps, towards 0.12 eV/Å. Atoms tagged 0 stayed where the potentials put them, and those tagged 2 moved as one body. The undoped stacks' and crystalline oxides' values were calculated beforehand in the DFT code, with the same PAW files. A threshold shift is the vacuum step of a blank, which is the same stack with a layer of HfO₂, less this stack's. The blank's layer has as many cations as this one. What HSE06 adds to the blank is taken from a blank with eight. No cell was tested for whether bonds still join the silica to the hafnia.", "check_against_measurements": "At this dose the method failed its check. With La, Al and Y, mean shifts from the blank were 0.165 V off, where predicting no shift gives 0.166, though the three came out in the measured order. From the stack with no layer, which wasn't the check's zero, they were 0.05 V off. The measured values were interpolated or scaled from other doses, and the other elements and quantities are unchecked at this one. No measured shift was compared for Nb.", "limits": "There is no silicon channel, gate metal or fixed charge, and the layer was put at the interface by hand. The potentials have no explicit long-range electrostatics. PET-MAD's energies favour large dipoles more than r²SCAN's do, so it probably exaggerates differences between layers. The slab's free faces can set its gap. The melt's height is fixed by an assumed volume for each oxide, which the added thickness mostly repeats.", "note": "This is one small glass. Its step scatters from glass to glass by 0.6 to 1.2 V, depending on the layer, so only the mean of many is a prediction. A state's shares are as the DFT code divides it among the atoms, and another division would give other shares.", "zero_of_the_shifts": "The blank only adds HfO₂ to HfO₂, which should shift nothing, yet its vacuum step lies 0.21 ± 0.05 V from that of the stack with no layer, for an unknown cause. So the zero of these shifts is unsure by about that much, and those from the blank were mostly more negative than the measured ones.", "threshold_shift_of_all_cells_V": {"mean": -0.245, "standard_error": 0.067, "cells": 128, "mean_from_the_stack_with_no_layer": -0.032}, "r2SCAN": {"vacuum_step_hafnia_less_silica_eV": -2.446, "slab_gap_eV": 2.89, "highest_filled_state_shares": {"O": 0.96, "Si": 0.03, "Hf": 0.01, "Nb": 0.0}, "lowest_empty_state_shares": {"O": 0.32, "Si": 0.0, "Hf": 0.06, "Nb": 0.62}, "threshold_shift_V": 1.07, "largest_force_left_eV_per_angstrom": 0.075, "dopants": {"Nb": {"effective_coordination_number": 4.61, "oxygen_bond_angstrom": 1.918, "share_of_its_oxygens_on_Si": 0.26, "share_of_its_oxygens_on_Hf": 0.63}}, "Si_O_Si_bridges": 42, "oxygens_on_one_Si": 12, "O_O_bonds": 0}, "structure_from_the_learned_potentials": {"cell_angstrom": [10.5, 10.5, 28.0], "elements": "O O O O Si O O Si O O O Si O O Si O O Si O O O O O O O O O O Si O Si O Si O O Si O Si O O O O Si O Si O O Si O O Si Si Si O O Si O O O O O Si Si O Si Si O Si Si Si O O O O O O O O O O Hf Hf Hf Hf Hf O Hf O O Hf Hf O O O O O O O O Hf O O O Hf Hf O Hf O O Hf Hf O Hf O O Hf O O O O O O Hf O O Hf Hf Hf O O Hf Hf Hf O Hf O O O O O O O O O Nb O O O O O O Nb O Nb O O Nb O", "tags": "01000010101100001000110010110110011101110110101010101000111111100011011021212121222121112212122222112212122111122221211112211211211122221111122111111111111111", "positions_angstrom": [[1.927, 1.31, 7.61], [6.015, 0.205, 19.11], [3.949, 4.829, 5.839], [0.362, 1.265, 5.489], [1.901, 1.433, 5.977], [4.692, 8.739, 5.355], [6.41, 7.1, 11.832], [2.369, 4.428, 5.969], [1.18, 1.363, 12.474], [0.579, 6.617, 7.413], [10.254, 8.066, 9.826], [3.692, 6.381, 13.261], [9.398, 4.539, 7.19], [5.057, 4.369, 8.04], [8.849, 8.543, 6.035], [2.846, 0.21, 5.463], [0.961, 9.322, 11.839], [0.757, 1.27, 8.727], [10.086, 7.746, 5.314], [2.122, 8.178, 5.834], [9.315, 0.428, 11.876], [8.295, 5.346, 11.809], [7.41, 8.107, 5.402], [7.438, 3.297, 8.415], [5.39, 2.582, 9.923], [5.612, 6.641, 6.649], [4.849, 8.026, 9.638], [2.363, 8.105, 10.069], [5.364, 5.053, 6.609], [1.996, 3.926, 11.274], [4.01, 3.704, 14.634], [6.166, 9.104, 7.473], [8.04, 3.655, 6.938], [5.605, 3.671, 15.234], [0.207, 5.103, 9.542], [8.758, 8.173, 9.235], [9.86, 1.13, 7.922], [0.188, 0.021, 12.617], [4.13, 1.178, 11.669], [0.674, 2.273, 9.939], [2.357, 2.89, 5.416], [8.068, 9.438, 10.022], [7.232, 6.074, 10.876], [6.804, 4.389, 6.128], [0.979, 2.643, 11.487], [1.598, 4.3, 7.425], [3.967, 9.058, 12.043], [5.981, 8.136, 6.165], [6.742, 0.794, 11.347], [1.528, 5.65, 5.214], [5.321, 1.137, 10.605], [9.491, 1.085, 6.335], [6.068, 3.795, 9.169], [8.904, 10.156, 5.883], [3.611, 9.394, 7.661], [0.962, 7.053, 5.896], [3.899, 2.086, 14.297], [7.928, 6.852, 9.625], [7.631, 9.208, 12.738], [1.026, 10.325, 9.43], [6.272, 4.976, 10.225], [7.903, 10.189, 11.472], [3.77, 7.956, 10.87], [8.875, 8.168, 7.609], [4.966, 9.235, 8.552], [0.256, 5.11, 7.928], [3.706, 6.54, 11.649], [0.644, 4.904, 11.09], [3.306, 9.262, 6.061], [1.022, 8.951, 10.244], [5.133, 0.086, 9.394], [8.444, 2.309, 6.115], [2.536, 6.619, 22.724], [4.218, 5.266, 17.358], [2.532, 1.37, 22.727], [4.642, 2.651, 17.108], [6.034, 9.059, 22.782], [6.032, 2.848, 19.066], [4.281, 1.409, 20.772], [2.341, 7.007, 13.931], [9.535, 5.248, 21.252], [4.284, 2.662, 22.356], [0.785, 7.911, 22.354], [9.459, 5.53, 13.383], [7.783, 7.912, 22.354], [1.212, 0.341, 17.002], [0.758, 6.946, 18.56], [2.441, 8.031, 18.669], [7.783, 1.412, 20.771], [0.784, 2.661, 22.355], [4.312, 1.495, 18.704], [2.535, 9.06, 22.786], [0.735, 5.561, 17.12], [0.786, 4.133, 20.966], [0.78, 1.41, 20.77], [2.535, 3.81, 22.784], [9.533, 6.616, 22.724], [7.781, 6.661, 20.769], [6.982, 0.638, 16.781], [2.64, 9.512, 17.073], [6.032, 6.618, 22.724], [9.534, 3.807, 22.777], [9.491, 5.416, 19.112], [2.537, 10.498, 21.257], [7.611, 1.503, 18.622], [6.034, 1.369, 22.727], [6.034, 5.248, 21.253], [6.058, 5.67, 19.094], [7.746, 5.693, 17.141], [4.126, 6.761, 18.663], [6.014, 4.195, 17.52], [7.784, 9.384, 20.966], [6.034, 10.498, 21.256], [9.535, 9.056, 22.777], [6.035, 3.81, 22.781], [0.887, 1.399, 18.569], [4.282, 6.659, 20.767], [9.469, 7.894, 18.506], [4.484, 8.215, 17.273], [2.68, 0.165, 19.08], [2.733, 3.965, 15.582], [4.284, 4.132, 20.967], [4.284, 7.91, 22.354], [5.463, 0.044, 14.243], [2.6, 2.691, 18.75], [7.785, 2.662, 22.355], [3.766, 0.088, 13.303], [2.287, 4.202, 17.448], [4.284, 9.382, 20.967], [6.759, 8.576, 15.637], [9.484, 4.383, 16.869], [5.487, 1.54, 15.556], [9.536, 10.498, 21.254], [0.788, 9.384, 20.968], [2.535, 5.247, 21.254], [7.784, 4.134, 20.965], [9.466, 0.729, 19.015], [7.72, 6.467, 14.105], [2.736, 9.603, 14.917], [2.442, 5.54, 19.122], [9.536, 4.303, 14.965], [9.534, 1.366, 22.727], [0.783, 6.659, 20.77], [0.382, 3.07, 17.541], [6.646, 7.796, 13.617], [4.444, 0.2, 16.912], [0.154, 9.928, 14.105], [6.839, 8.252, 18.466], [7.919, 3.118, 17.385], [1.17, 8.116, 16.513], [10.167, 7.17, 14.371], [6.086, 9.315, 17.108], [4.888, 7.19, 14.027], [1.095, 8.265, 14.639], [3.922, 4.792, 13.469], [0.462, 6.109, 12.088], [8.008, 6.738, 18.701], [10.24, 3.661, 11.902]]}, "structure_after_r2SCAN": {"cell_angstrom": [10.5, 10.5, 28.0], "elements": "O O O O Si O O Si O O O Si O O Si O O Si O O O O O O O O O O Si O Si O Si O O Si O Si O O O O Si O Si O O Si O O Si Si Si O O Si O O O O O Si Si O Si Si O Si Si Si O O O O O O O O O O Hf Hf Hf Hf Hf O Hf O O Hf Hf O O O O O O O O Hf O O O Hf Hf O Hf O O Hf Hf O Hf O O Hf O O O O O O Hf O O Hf Hf Hf O O Hf Hf Hf O Hf O O O O O O O O O Nb O O O O O O Nb O Nb O O Nb O", "tags": "01000010101100001000110010110110011101110110101010101000111111100011011021212121222121112212122222112212122111122221211112211211211122221111122111111111111111", "positions_angstrom": [[1.927, 1.31, 7.61], [6.117, 0.287, 18.913], [3.949, 4.829, 5.839], [0.362, 1.265, 5.489], [1.901, 1.433, 5.977], [4.692, 8.739, 5.355], [6.433, 7.114, 11.794], [2.369, 4.428, 5.969], [1.22, 1.392, 12.433], [0.579, 6.617, 7.413], [10.239, 8.078, 9.847], [3.74, 6.451, 13.231], [9.398, 4.539, 7.19], [5.057, 4.369, 8.04], [8.849, 8.543, 6.035], [2.846, 0.21, 5.463], [0.958, 9.323, 11.861], [0.757, 1.27, 8.727], [10.086, 7.746, 5.314], [2.122, 8.178, 5.834], [9.34, 0.483, 11.815], [8.366, 5.393, 11.718], [7.41, 8.107, 5.402], [7.438, 3.297, 8.415], [5.394, 2.592, 9.895], [5.612, 6.641, 6.649], [4.86, 8.017, 9.617], [2.356, 8.124, 10.053], [5.364, 5.053, 6.609], [2.067, 3.933, 11.202], [4.115, 3.745, 14.511], [6.166, 9.104, 7.473], [8.04, 3.655, 6.938], [5.722, 3.74, 15.068], [0.218, 5.115, 9.537], [8.755, 8.192, 9.22], [9.86, 1.13, 7.922], [0.199, 0.078, 12.582], [4.121, 1.206, 11.602], [0.653, 2.295, 9.921], [2.357, 2.89, 5.416], [8.077, 9.48, 9.975], [7.246, 6.09, 10.828], [6.804, 4.389, 6.128], [1.025, 2.675, 11.445], [1.598, 4.3, 7.425], [3.99, 9.088, 11.987], [5.981, 8.136, 6.165], [6.756, 0.822, 11.313], [1.528, 5.65, 5.214], [5.334, 1.154, 10.565], [9.491, 1.085, 6.335], [6.075, 3.808, 9.158], [8.904, 10.156, 5.883], [3.611, 9.394, 7.661], [0.962, 7.053, 5.896], [4.018, 2.131, 14.169], [7.9, 6.882, 9.577], [7.695, 9.233, 12.676], [1.02, 10.344, 9.467], [6.279, 4.973, 10.23], [7.931, 10.23, 11.417], [3.772, 7.977, 10.83], [8.875, 8.168, 7.609], [4.966, 9.235, 8.552], [0.256, 5.11, 7.928], [3.716, 6.577, 11.621], [0.742, 4.943, 11.053], [3.306, 9.262, 6.061], [1.014, 8.956, 10.252], [5.141, 0.085, 9.384], [8.444, 2.309, 6.115], [2.633, 6.744, 22.525], [4.316, 5.359, 17.172], [2.629, 1.495, 22.528], [4.772, 2.722, 16.916], [6.131, 9.184, 22.583], [6.128, 2.922, 18.884], [4.378, 1.534, 20.573], [2.394, 7.051, 13.926], [9.632, 5.373, 21.053], [4.382, 2.787, 22.157], [0.882, 8.036, 22.155], [9.528, 5.565, 13.276], [7.88, 8.037, 22.155], [1.308, 0.484, 16.81], [0.854, 7.086, 18.344], [2.551, 8.141, 18.502], [7.88, 1.537, 20.572], [0.882, 2.786, 22.156], [4.406, 1.594, 18.505], [2.632, 9.184, 22.587], [0.821, 5.677, 16.931], [0.883, 4.258, 20.767], [0.877, 1.535, 20.571], [2.632, 3.936, 22.585], [9.63, 6.741, 22.525], [7.879, 6.786, 20.57], [7.094, 0.701, 16.611], [2.71, 9.624, 16.91], [6.13, 6.743, 22.525], [9.632, 3.932, 22.578], [9.569, 5.531, 18.923], [2.634, 10.623, 21.058], [7.718, 1.592, 18.42], [6.131, 1.494, 22.528], [6.131, 5.373, 21.054], [6.154, 5.72, 18.913], [7.827, 5.787, 16.954], [4.248, 6.871, 18.452], [6.116, 4.272, 17.337], [7.881, 9.51, 20.767], [6.131, 10.623, 21.057], [9.632, 9.181, 22.578], [6.132, 3.935, 22.582], [0.98, 1.519, 18.378], [4.379, 6.784, 20.568], [9.517, 8.006, 18.281], [4.534, 8.307, 17.03], [2.769, 0.274, 18.894], [2.823, 3.967, 15.451], [4.381, 4.257, 20.768], [4.381, 8.035, 22.155], [5.531, 0.047, 14.145], [2.71, 2.801, 18.559], [7.882, 2.787, 22.156], [3.815, 0.122, 13.23], [2.358, 4.318, 17.285], [4.381, 9.508, 20.768], [6.898, 8.624, 15.568], [9.57, 4.488, 16.724], [5.644, 1.6, 15.378], [9.633, 10.622, 21.055], [0.885, 9.509, 20.769], [2.632, 5.372, 21.055], [7.881, 4.259, 20.766], [9.568, 0.817, 18.838], [7.792, 6.492, 14.03], [2.756, 9.678, 14.795], [2.543, 5.672, 18.927], [9.616, 4.322, 14.837], [9.632, 1.49, 22.528], [0.88, 6.784, 20.571], [0.467, 3.194, 17.406], [6.712, 7.816, 13.548], [4.539, 0.292, 16.743], [0.138, 10.01, 14.078], [6.758, 8.264, 18.382], [8.02, 3.203, 17.212], [1.195, 8.237, 16.416], [10.203, 7.22, 14.293], [6.148, 9.397, 16.978], [4.944, 7.252, 13.995], [1.103, 8.333, 14.531], [3.998, 4.861, 13.386], [0.569, 6.164, 12.033], [8.078, 6.849, 18.502], [10.329, 3.722, 11.906]]}, "run_times": ["melt and quench of 2 cells with the learned potential PET-MAD, 64 runs (158 atoms): 1,985 to 5,702 s each on 4 vCPUs (AMD EPYC, Intel Xeon).", "r²SCAN relaxation, 128 runs (158 atoms): 85 to 743 s each on 16 vCPUs (AMD EPYC, Intel Xeon).", "HSE06 single point, 4 runs (158 atoms): 402 to 542 s each on 16 vCPUs (AMD EPYC)."]}